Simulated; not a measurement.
{"formula": "HfTi", "space_group": "Cmcm", "property": "orbital make-up of the electronic states", "method": {"name": "r²SCAN, with Löwdin's projections of the states", "program": "our DFT code", "known_error": "In our tests on 61 crystals, our DFT code and VASP agreed within 0.05 eV on a centre and 1 point on a share nine times in ten, but another choice of orbitals often changes a share by 10 to 60% of itself, and typically moves a centre by 0.1 eV, or by 0.3 for an early metal's d and 0.7 for a metal's p."}, "notes": ["Our DFT code projects the states on free atoms' orbitals, made orthogonal by Löwdin's method, and our own script averages over energy, so counts and shares are approximate.", "A shell's centre is the mean energy of the middle 80% of its filled states, over all its element's atoms, and its marks are the means around their 10% and 90% points. Its count includes its share of the bonds, so a formally empty shell has one too.", "Energies are from the Fermi level, and states are counted down to −17 eV. A shell may have gaps between its marks, so its centre is a mean and needn't be a level. Weight in a distant band can pull a mark far out, and the centre too.", "Densities of states are of both spins, and are converged to about 5%, except beside narrow peaks and in dips. Those at the Fermi level are averaged over about 0.1 eV, so beside a steep edge they take in its tail.", "The rest of the states lies in shells that aren't named, such as most elements' outer s, or in no orbital, as between the atoms. Most metals' empty p shells aren't projected on, so their neighbours' counts and shares take in part of that weight.", "These states are calculated without spin–orbit coupling, which would split Hf 5d."], "caution": "The crystal's structure or ground state is in some doubt; see the notes after the results.", "values": {"filled_shells": {"Hf 5d": {"electrons_per_atom": 3.1, "centre_eV": -1.7, "lower_mark_eV": -3.2, "upper_mark_eV": -0.5}, "Ti 3d": {"electrons_per_atom": 2.9, "centre_eV": -1.32, "lower_mark_eV": -2.8, "upper_mark_eV": -0.3}}, "states_at_the_fermi_level_per_eV_per_atom": 0.87, "mean_states_per_eV_per_atom_in_ranges_from_the_fermi_level": {"−1.5 to 0 eV": 1.19, "−0.3 to 0 eV": 0.86, "0 to 0.3 eV": 1.01, "0 to 1.5 eV": 1.61}, "shares_at_the_fermi_level_percent": {"Ti 3d": 51, "Hf 5d": 37, "the rest": 12}, "states_at_the_fermi_level_per_eV_per_atom_of_its_element": {"Hf 5d": 0.64, "Ti 3d": 0.89}}, "structure": {"cell": {"a": 3.024, "b": 11.157, "c": 4.709}, "sites": [["Hf", "4c", 0, 0.1749, 0.25], ["Ti", "4c", 0, 0.4379, 0.25]], "relaxed_in": "r²SCAN", "starting_structure": "a calculated one from the Alexandria database"}, "ground_state": {"method": "r²SCAN", "program": "our DFT code", "energy_above_hull_meV_per_atom": 33, "magnetic_order": "ferromagnetic", "kind_of_order_is_decided_in_this_method": false}, "notes_on_the_results": {"notes": ["Within 1.5 eV of the Fermi level the density of states, per eV and atom and averaged over about 0.1 eV, is highest (2.13) at +1.30 eV. Within 1.5 eV of the Fermi level it is lowest (0.84) at −0.25 eV.", "The remaining notes are on the crystal's structure and ground state.", "Learned potentials relaxed some other structures of this formula and put them higher, and DFT didn't calculate them, so one may still be lower.", "The magnetic order is undecided, since the lowest states are too close to rank with confidence. DFT often gives a metal weak moments that the real one lacks, so this one's may not be real."]}, "run_times": {"this_property": ["Our DFT code, r²SCAN single point with density of states (4 atoms, 1,152 k-points, 6,776-point k-mesh for the density of states, spin-polarised): 56 s on 16 vCPUs (AMD EPYC)."]}}